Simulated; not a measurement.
{"formula": "Ti3Co2Zn", "space_group": "P4/mmm", "property": "Bader charges", "method": {"name": "r²SCAN, with Bader's analysis of the density", "program": "our DFT code", "known_error": "In our tests on over 100 crystals, our DFT code's and VASP's mean charges of an element differed by 0.01 e in the median, and by about 0.3 e at most, in perchlorates, where our DFT code's match a calculation with all the electrons."}, "notes": ["Sites are numbered by element in the order of the structure's list, and are given only where an element's atoms differ by 0.05 e or more.", "A Bader charge is not an oxidation state: in a salt it's usually smaller, and in an alloy it also counts how the atoms share the space.", "Our own script averages the atoms' charges, and gives any maximum of the density on a bond between two like atoms of a non-metal or metalloid to those atoms.", "Electrons between the atoms, as in an electride, count as an atom's unless the density has a maximum there.", "The remaining notes are on the crystal's structure and ground state.", "r²SCAN puts the magnetic metals Cr, Fe and Co too low in energy beside many of their compounds, so one that has been made can seem unstable, most of all where that element is among its competing phases.", "r²SCAN can give a metal moments that are too large, or that the real one lacks, and can choose the wrong order."], "structure": {"cell": {"a": 3.001, "c": 9.326}, "sites": [["Ti", "1a", 0, 0, 0], ["Ti", "2g", 0, 0, 0.3197], ["Co", "2h", 0.5, 0.5, 0.1622], ["Zn", "1d", 0.5, 0.5, 0.5]], "relaxed_in": "r²SCAN", "starting_structure": "a calculated one from the Alexandria database"}, "values": {"mean_charges_e": {"Ti": 1.24, "Co": -1.35, "Zn": -1.03}, "charges_of_unlike_sites_e": {"Ti1": 1.31, "Ti2": 1.21}, "mean_basin_volumes_Å3": {"Ti": 10.6, "Co": 17.2, "Zn": 17.9}}, "ground_state": {"method": "r²SCAN", "program": "our DFT code", "energy_above_hull_meV_per_atom": 26, "magnetic_order": "antiferromagnetic"}, "run_times": {"this_property": ["Our DFT code, r²SCAN single point with Bader charges (12 atoms, 512 k-points, spin-polarised): 22 s on 16 vCPUs (AMD EPYC)."]}}